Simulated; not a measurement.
{"conductor": "TiN (rock salt)", "boundary": "Σ33 (225)[1-10] symmetric tilt boundary", "disorientation_deg": 59.0, "series": ["The resistance of grain boundaries in TiN (rock salt): symmetric tilt about [1-10]", "The resistance of the Σ33 (225)[1-10] symmetric tilt boundary in cubic conductors"], "method": "Landauer transmission at zero bias between two semi-infinite perfect crystals, from plane-wave PAW DFT in our DFT code, in r²SCAN, PBEsol and LAK (the meta-GGA of Lebeda, Aschebrock and Kümmel), all on one structure. The junction's potential comes from a slab of 272 atoms, with about 15 Å or more of each crystal, k-points that span 57 Å or more, Fermi–Dirac occupations at 300 K and no search for lower electronic states. Each crystal's potential comes from a bulk run of its own. The plane waves fade out smoothly around 510 eV in r²SCAN, 480 eV in PBEsol and 570 eV in LAK. The conductance per area, G, is averaged over the electrons' energies at 300 K, with the atoms at rest, and is summed over 159 inequivalent k-points in r²SCAN, which the program refined. With G₁ and G₂ the perfect crystals' ballistic conductances, the specific resistance is 1/G − (1/G₁ + 1/G₂)/2, a formula that takes the arriving electrons' directions to be randomised. 1 fΩ m² is 10⁻¹⁵ Ω m². In r²SCAN, PBEsol and LAK we left out the program's second self-consistent run, at 300 K and on refined k-points.", "structure_found_by": "The clean boundary is flat, ordered and at 0 K. 4,614 trials on interatomic potentials, ranked by the learned potential PET-MAD, proposed its forms, at the crystal's own composition. r²SCAN relaxed the best in a periodic bicrystal, whose boundaries are about 15 Å apart, and this is the lowest that ended soundly, or the simplest that ties with it. It was then set between two perfect crystals at r²SCAN's lattice, which were held at the offset of that bicrystal's grains, and r²SCAN relaxed the 20 Å between them again, in a slab with about 7 Å or more of each.", "tests": "On 15 ordered grain boundaries in 11 conductors, 25 Å of each crystal in the slab changed the resistance by at most 0.5%. Relaxing a region about 10 Å thicker around each of those boundaries changed its resistance by at most 2%. As a second code, SIESTA with TBtrans repeated 200 of our smaller ordered boundaries in PBEsol, on the same structures and by the same formula. Of those, 95 had a guest, and 183 were drawn at random. It gave no result on 2 more. Our DFT code's whole resistance differed from SIESTA's by a median 1.3%, and by at most 20%.", "lab_check": "We found no usable measurement of the resistance of a boundary or fault in such a compound. On elemental metals' clean boundaries this method missed its lab check, as in earlier studies, since real polycrystals resisted up to several times as much.", "results": {"r²SCAN": {"specific_resistance_fOhm_m2": 1.87, "conductance_per_fOhm_m2": 0.3759, "perfect_crystal's_ballistic_conductance_per_fOhm_m2": 1.26, "percent_of_channels_reflected": 70.1, "program's_estimate_of_the_k_sum's_error_in_the_conductance_percent": 0.7}, "PBEsol": {"specific_resistance_fOhm_m2": 1.82, "conductance_per_fOhm_m2": 0.3819, "perfect_crystal's_ballistic_conductance_per_fOhm_m2": 1.26, "percent_of_channels_reflected": 69.6, "program's_estimate_of_the_k_sum's_error_in_the_conductance_percent": 0.7}, "LAK": {"specific_resistance_fOhm_m2": 1.88, "conductance_per_fOhm_m2": 0.3736, "perfect_crystal's_ballistic_conductance_per_fOhm_m2": 1.26, "percent_of_channels_reflected": 70.4, "program's_estimate_of_the_k_sum's_error_in_the_conductance_percent": 0.7}}, "range_across_methods_as_percent_of_their_mean": 3.3, "resistivity_that_one_such_boundary_across_a_line_every_10_nm_would_add_uOhm_cm": {"r²SCAN": 18.7, "PBEsol": 18.2, "LAK": 18.8}, "copper_calculated_likewise": {"boundary": "Σ5 (210)[001] symmetric tilt boundary", "specific_resistance_fOhm_m2": {"r²SCAN": 0.142, "PBEsol": 0.14, "LAK": 0.146}, "this_boundary's_over_that": {"r²SCAN": 13, "PBEsol": 13, "LAK": 13}}, "the_boundary": {"about": "In r²SCAN, for the clean boundary in the periodic bicrystal. A bond joins unlike atoms within 2.64 Å. An atom is disturbed if its neighbours lie, as a root mean square, over a tenth of the shortest bond from their places in either grain.", "lattice_constants_A": [4.232, 4.232, 4.232], "energy_J_m2": 2.782, "excess_volume_A3_per_A2": 0.56, "repeat's_area_A2": 51.4, "the_boundary's_plane_is": "no mirror or glide plane", "disturbed_atoms_per_nm2": 62.2, "net_bonds_missing_per_nm2": 19.4, "shortest_distances_A": {"bicrystal": {"N–N": 2.54, "N–Ti": 1.9, "Ti–Ti": 2.67}, "bulk": {"N–N": 2.99, "N–Ti": 2.12, "Ti–Ti": 2.99}}}, "its_electrons": {"method": "r²SCAN", "percent_reflected_at_0.15_eV_below_the_Fermi_level_at_it_and_0.15_eV_above": [71, 70, 69], "least_and_most_Bader_charge_e": {"between_the_crystals": {"N": [-1.91, -1.59], "Ti": [1.38, 2.0]}, "in_the_lower_crystal": {"N": -1.83, "Ti": 1.84}}}, "structure": {"repeat_in_the_plane_A": [[2.9926, 0.0, 0.0], [0.0, 17.1912, 0.0]], "lower_crystal": {"fills_the_heights_below_A": 4.314, "vectors_A": [[-2.9926, 0.0, 0.0], [0.0, -17.1912, 0.0], [1.4963, 4.949, 0.3684]], "atoms_A": [["Ti", 0.748, 12.488, 7.445], ["N", 0.748, 14.051, 10.761]]}, "atoms_between_A": [["N", 2.244, 15.881, 4.487], ["Ti", 0.748, 7.277, 4.487], ["N", 0.748, 3.633, 4.864], ["Ti", 2.244, 12.231, 4.869], ["N", 2.244, 8.578, 5.227], ["Ti", 0.748, -0.011, 5.236], ["N", 0.748, 13.53, 5.602], ["Ti", 2.244, 4.925, 5.605], ["N", 2.244, 1.289, 5.98], ["Ti", 0.748, 9.882, 5.978], ["N", 0.748, 6.231, 6.338], ["Ti", 2.244, 14.84, 6.311], ["N", 2.244, 11.185, 6.705], ["Ti", 0.748, 2.6, 6.706], ["N", 0.748, 16.131, 7.081], ["Ti", 2.244, 7.542, 7.072], ["Ti", 0.748, 12.482, 7.429], ["N", 2.244, 3.885, 7.465], ["N", 0.748, 8.849, 7.792], ["Ti", 2.244, 0.264, 7.811], ["N", 2.244, 13.775, 8.169], ["Ti", 0.748, 5.195, 8.199], ["Ti", 2.244, 10.138, 8.539], ["N", 0.748, 1.557, 8.565], ["Ti", 0.748, 15.061, 8.918], ["N", 2.244, 6.502, 8.911], ["N", 0.748, 11.427, 9.297], ["Ti", 2.244, 2.847, 9.337], ["Ti", 0.748, 7.807, 9.603], ["N", 2.244, 16.411, 9.621], ["Ti", 2.244, 12.74, 10.035], ["N", 0.748, 4.164, 10.064], ["N", 2.244, 9.096, 10.384], ["Ti", 0.748, 0.495, 10.429], ["N", 0.748, 14.03, 10.751], ["Ti", 2.244, 5.486, 10.8], ["N", 2.244, 1.817, 11.185], ["Ti", 0.748, 10.384, 11.199], ["Ti", 2.244, 15.375, 11.347], ["N", 0.748, 6.785, 11.403], ["N", 2.244, 11.652, 11.936], ["Ti", 0.748, 3.177, 11.951], ["N", 0.748, 16.618, 12.239], ["Ti", 2.244, 8.0, 12.244], ["Ti", 0.748, 12.915, 12.51], ["N", 2.244, 4.449, 12.569], ["Ti", 2.244, 0.863, 12.934], ["N", 0.748, 9.263, 12.997], ["N", 0.748, 1.925, 13.693], ["Ti", 2.244, 10.478, 13.816], ["Ti", 0.748, 15.382, 13.83], ["N", 2.244, 6.868, 13.936], ["Ti", 0.748, 5.215, 13.996], ["N", 2.244, 13.958, 14.189], ["Ti", 0.748, 7.859, 14.786], ["N", 2.244, 4.14, 15.099], ["Ti", 0.748, 12.782, 15.178], ["N", 0.748, 16.323, 15.475], ["Ti", 0.748, 2.733, 15.492], ["N", 2.244, 11.43, 15.732], ["N", 0.748, 6.391, 16.158], ["Ti", 2.244, 15.097, 16.186], ["N", 2.244, 1.599, 16.471], ["Ti", 0.748, 10.18, 16.548], ["Ti", 2.244, 5.19, 16.821], ["N", 0.748, 13.785, 16.926], ["Ti", 0.748, 0.26, 17.086], ["N", 2.244, 8.841, 17.168], ["N", 0.748, 3.895, 17.571], ["Ti", 2.244, 12.469, 17.642], ["Ti", 0.748, 7.576, 17.857], ["N", 2.244, 16.179, 17.96], ["Ti", 2.244, 2.626, 18.308], ["N", 0.748, 11.179, 18.345], ["N", 2.244, 6.259, 18.67], ["Ti", 0.748, 14.853, 18.694], ["N", 0.748, 1.316, 19.027], ["Ti", 2.244, 9.892, 19.063], ["Ti", 0.748, 4.97, 19.429], ["N", 2.244, 13.557, 19.455], ["N", 0.748, 8.591, 19.784], ["Ti", 2.244, 0.035, 19.768], ["N", 2.244, 3.66, 20.148], ["Ti", 0.748, 12.244, 20.18], ["Ti", 2.244, 7.296, 20.498], ["N", 0.748, 15.908, 20.521], ["Ti", 0.748, 2.366, 20.894], ["N", 2.244, 10.943, 20.916], ["N", 0.748, 6.01, 21.264], ["Ti", 2.244, 14.613, 21.29], ["N", 2.244, 1.059, 21.619], ["Ti", 0.748, 9.647, 21.647], ["N", 0.748, 13.294, 22.004], ["Ti", 2.244, 4.697, 21.976], ["N", 2.244, 8.343, 22.362], ["Ti", 0.748, 16.953, 22.364], ["N", 0.748, 3.406, 22.74], ["Ti", 2.244, 11.997, 22.76], ["N", 2.244, 15.649, 23.111], ["Ti", 0.748, 7.051, 23.102], ["N", 0.748, 10.69, 23.478], ["Ti", 2.244, 2.093, 23.461], ["N", 2.244, 5.74, 23.834], ["Ti", 0.748, 14.338, 23.837], ["N", 0.748, 0.799, 24.212], ["Ti", 2.244, 9.392, 24.215], ["N", 2.244, 13.045, 24.592], ["Ti", 0.748, 4.447, 24.586]], "upper_crystal": {"fills_the_heights_above_A": 24.762, "vectors_A": [[2.9926, 0.0, 0.0], [0.0, 17.1912, 0.0], [-1.4963, -4.949, 0.3684]], "atoms_A": [["Ti", 2.244, 4.704, 21.999], ["N", 2.244, 3.141, 25.314]]}}, "run_times": ["r²SCAN relaxation between two leads, in our DFT code (184 atoms): 534 s on 32 vCPUs (Intel Xeon).", "r²SCAN transmission in our DFT code (272 atoms): 3,768 s on 32 vCPUs (AMD EPYC 9755).", "PBEsol transmission in our DFT code (272 atoms): 1,885 s on 32 vCPUs (Intel Xeon).", "LAK transmission in our DFT code, in which at least one calculation stopped for want of memory (272 atoms): 1,791 s on 32 vCPUs (AMD EPYC 9755).", "LAK transmission in our DFT code (272 atoms): 140 s on one H100."]}